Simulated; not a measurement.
{"material": "amorphous SiO₂/largely crystalline HfO₂ with an oxide layer of 75% Sr and 25% Ge", "family": "dipole layers between amorphous silica and largely crystalline hafnia", "design": {"dopant": "Ge", "codopant": "Sr", "share": 75}, "added_cations_1e14_per_cm2": {"Ge": 1.81, "Sr": 5.44}, "method": "Learned potentials made this structure. NEP89 quenched the two films, and PET-MAD relaxed them, and then, with every mass set to 25 u, melted the middle of the stack at 5000 K, held it at 3200 K for 4.5 ps, cooled it to 1400 K in 9 ps and then to 100 K, and relaxed it. r²SCAN at 500 eV (PAW, Γ point, dipole correction) then relaxed it for up to 12 steps, towards 0.12 eV/Å. Atoms tagged 0 stayed where the potentials put them, and those tagged 2 moved as one body. The undoped stacks' and crystalline oxides' values were calculated beforehand in the DFT code, with the same PAW files. A threshold shift is the vacuum step of a blank, which is the same stack with a layer of HfO₂, less this stack's.", "check_against_measurements": "This method missed its check: for six elements, differences between mean shifts were 0.32 V off, where 0.25 was allowed and predicting no change gives 0.44. That supports a large change's direction, and not its size. The other quantities are unchecked. No measured shift was compared for Ge. Measured with Sr alone, in other stacks: the most negative of five caps of unknown dose (Kirsch et al., Applied Physics Letters, 2008), whose shifts were 0.25 to 0.6 V in size (Sivasubramani et al., VLSI Symposium 2007).", "limits": "There is no silicon channel, gate metal or fixed charge, and the layer was put at the interface by hand. The potentials have no explicit long-range electrostatics. PET-MAD's energies favour large dipoles more than r²SCAN's do, so it probably exaggerates differences between layers. The slab's free faces can set its gap. The melt's height is fixed by an assumed volume for each oxide, which the added thickness mostly repeats.", "note": "This is one small glass. Its step scatters from glass to glass by 0.6 to 1.2 V, depending on the layer, so only the mean of many is a prediction. A state's shares are as the DFT code divides it among the atoms, and another division would give other shares.", "zero_of_the_shifts": "The blank only adds HfO₂ to HfO₂, which should shift nothing, yet its vacuum step lies 0.26 ± 0.05 V from that of the stack with no layer, for an unknown cause. So the zero of these shifts is unsure by about that much, and those from the blank were mostly more negative than the measured ones.", "threshold_shift_of_all_cells_V": {"mean": -0.923, "standard_error": 0.083, "cells": 128, "mean_from_the_stack_with_no_layer": -0.659}, "r2SCAN": {"vacuum_step_hafnia_less_silica_eV": -0.164, "slab_gap_eV": 3.54, "highest_filled_state_shares": {"Si": 0.0, "O": 0.96, "Hf": 0.01, "Sr": 0.01, "Ge": 0.02}, "lowest_empty_state_shares": {"Si": 0.16, "O": 0.66, "Hf": 0.03, "Sr": 0.13, "Ge": 0.02}, "threshold_shift_V": -1.103, "largest_force_left_eV_per_angstrom": 0.124, "dopants": {"Ge": {"effective_coordination_number": 4.16, "oxygen_bond_angstrom": 1.787, "share_of_its_oxygens_on_Si": 0.44, "share_of_its_oxygens_on_Hf": 0.44}, "Sr": {"effective_coordination_number": 5.08, "oxygen_bond_angstrom": 2.495, "share_of_its_oxygens_on_Si": 0.37, "share_of_its_oxygens_on_Hf": 0.67}}, "Si_O_Si_bridges": 41, "oxygens_on_one_Si": 14, "O_O_bonds": 0}, "structure_from_the_learned_potentials": {"cell_angstrom": [10.5, 10.5, 29.0], "elements": "Si O Si O O O O O O Si O O Si O O O Si O O O Si O O O Si O O O O O Si O Si Si Si Si Si Si O O O O O Si Si O O O Si O O Si O Si Si O O Si O Si O O O O Si O O O O O Si O O O O Hf O O O O Hf O O Hf O Hf Hf O O O O O Hf O Hf O Hf O Hf Hf Hf O Hf O Hf O Hf O Hf O O Hf O O Hf O Hf O O O O O O Hf Hf Hf Hf O O O O Hf O O O O O O O O O Hf O O Sr O O O O O O Ge Ge O Sr Sr O Sr O Sr O Sr", "tags": "110101100111101110000000111110101111000111001001001010011001101110010001122221121222121211112112111212122211222112112211121112211222222211112212111111111111111111", "positions_angstrom": [[9.276, 4.118, 14.018], [0.276, 1.284, 11.427], [9.562, 9.841, 6.44], [9.049, 8.033, 14.236], [8.583, 8.67, 5.832], [9.359, 4.566, 12.493], [2.91, 2.86, 15.225], [3.155, 3.699, 7.995], [9.185, 4.072, 5.735], [4.429, 7.028, 10.509], [2.148, 0.014, 10.016], [1.017, 8.208, 9.315], [7.328, 7.944, 9.695], [2.905, 9.26, 7.727], [3.644, 5.722, 9.852], [6.468, 3.084, 10.311], [2.386, 9.084, 9.253], [1.441, 1.63, 7.43], [7.373, 2.01, 5.914], [2.531, 6.176, 7.445], [7.741, 3.559, 6.366], [5.068, 5.57, 7.724], [2.299, 7.861, 5.504], [6.284, 1.317, 8.186], [1.781, 1.422, 10.758], [1.57, 2.73, 9.769], [7.002, 9.25, 10.564], [7.839, 3.306, 14.317], [8.149, 0.581, 12.001], [8.574, 0.166, 7.456], [6.802, 10.144, 11.921], [7.752, 3.458, 8.021], [4.298, 1.064, 12.7], [7.216, 2.362, 9.14], [6.163, 3.269, 14.156], [9.31, 0.728, 10.849], [7.122, 0.737, 6.929], [2.515, 6.272, 5.827], [0.587, 4.054, 7.45], [3.021, 1.713, 11.791], [5.396, 2.068, 13.412], [1.355, 4.654, 16.381], [2.121, 0.061, 5.526], [1.067, 1.28, 5.861], [10.014, 6.939, 14.915], [4.037, 5.784, 5.35], [10.129, 0.573, 5.527], [8.814, 7.343, 10.11], [3.575, 5.255, 8.279], [0.416, 9.106, 6.951], [5.645, 3.208, 15.72], [7.108, 8.424, 6.53], [9.209, 5.481, 14.998], [5.492, 5.781, 6.164], [1.964, 9.177, 6.401], [6.062, 6.929, 10.142], [5.334, 0.294, 11.676], [1.657, 3.068, 8.167], [7.347, 8.009, 8.09], [1.342, 3.232, 15.585], [9.712, 9.741, 10.345], [6.373, 9.893, 6.371], [4.269, 6.996, 12.104], [0.221, 3.383, 14.349], [10.264, 8.211, 10.406], [0.985, 2.749, 5.152], [1.237, 5.369, 5.279], [8.637, 1.661, 9.712], [6.233, 7.219, 5.898], [6.572, 4.59, 5.838], [0.334, 4.105, 5.85], [6.726, 9.346, 13.329], [0.597, 1.448, 19.86], [2.262, 8.129, 22.027], [0.499, 3.196, 23.842], [4.011, 7.015, 22.314], [5.757, 5.609, 21.828], [0.255, 4.138, 19.521], [4.149, 6.613, 20.064], [7.516, 0.389, 23.779], [7.218, 2.798, 18.697], [4.007, 3.2, 23.841], [0.506, 0.387, 23.785], [4.005, 1.764, 22.316], [0.299, 6.745, 20.042], [0.511, 7.012, 22.32], [9.189, 5.386, 19.665], [7.503, 3.198, 23.838], [7.541, 4.282, 20.148], [2.843, 5.299, 13.934], [9.35, 9.206, 18.11], [3.49, 7.729, 14.909], [9.254, 4.348, 23.415], [5.856, 4.276, 18.28], [5.979, 5.651, 19.728], [2.25, 0.352, 21.83], [9.378, 10.486, 19.696], [5.797, 4.628, 13.378], [10.399, 2.669, 18.237], [2.253, 4.347, 23.416], [2.399, 0.144, 19.705], [5.755, 2.88, 22.02], [5.67, 0.255, 19.699], [4.004, 5.639, 23.782], [0.501, 1.762, 22.313], [4.018, 8.448, 23.842], [7.444, 8.342, 18.23], [0.716, 9.386, 19.719], [5.756, 4.349, 23.41], [7.511, 8.448, 23.84], [5.762, 8.132, 22.019], [4.558, 6.229, 13.987], [7.522, 6.896, 20.169], [9.254, 5.608, 21.835], [4.048, 8.121, 18.584], [0.761, 2.096, 16.567], [9.264, 9.6, 23.411], [9.265, 8.13, 22.027], [8.772, 3.902, 17.834], [0.477, 7.635, 11.693], [7.328, 8.906, 16.25], [0.516, 8.445, 23.848], [5.877, 6.942, 18.106], [2.186, 6.411, 15.77], [0.313, 7.832, 18.376], [7.507, 1.764, 22.309], [5.764, 9.597, 23.411], [7.499, 9.607, 19.803], [3.962, 9.324, 20.171], [5.759, 0.355, 21.828], [7.502, 5.641, 23.787], [7.511, 7.015, 22.315], [4.008, 0.389, 23.784], [2.252, 2.876, 22.03], [9.26, 0.355, 21.824], [2.248, 5.604, 21.832], [3.355, 3.18, 17.88], [4.195, 5.464, 16.094], [3.952, 1.437, 20.183], [7.303, 1.579, 20.284], [0.505, 5.637, 23.792], [2.263, 9.598, 23.416], [8.902, 1.393, 18.344], [9.253, 2.882, 22.022], [2.277, 8.746, 13.073], [5.557, 9.394, 18.115], [8.937, 6.692, 18.086], [2.877, 9.867, 17.917], [6.456, 6.889, 14.566], [2.336, 7.11, 17.825], [3.639, 8.36, 10.027], [4.021, 3.74, 16.427], [7.361, 8.363, 14.632], [0.268, 7.373, 16.301], [7.115, 5.396, 16.476], [2.47, 4.877, 19.457], [3.645, 0.119, 13.797], [4.336, 0.51, 16.305], [5.88, 1.451, 18.09], [1.22, 5.267, 12.18], [0.886, 6.771, 14.095], [7.278, 4.93, 11.349]]}, "structure_after_r2SCAN": {"cell_angstrom": [10.5, 10.5, 29.0], "elements": "Si O Si O O O O O O Si O O Si O O O Si O O O Si O O O Si O O O O O Si O Si Si Si Si Si Si O O O O O Si Si O O O Si O O Si O Si Si O O Si O Si O O O O Si O O O O O Si O O O O Hf O O O O Hf O O Hf O Hf Hf O O O O O Hf O Hf O Hf O Hf Hf Hf O Hf O Hf O Hf O Hf O O Hf O O Hf O Hf O O O O O O Hf Hf Hf Hf O O O O Hf O O O O O O O O O Hf O O Sr O O O O O O Ge Ge O Sr Sr O Sr O Sr O Sr", "tags": "110101100111101110000000111110101111000111001001001010011001101110010001122221121222121211112112111212122211222112112211121112211222222211112212111111111111111111", "positions_angstrom": [[8.772, 3.948, 14.104], [0.144, 1.277, 11.416], [9.562, 9.841, 6.44], [8.44, 7.938, 14.312], [8.583, 8.67, 5.832], [8.828, 4.431, 12.58], [2.402, 2.706, 15.494], [3.155, 3.699, 7.995], [9.185, 4.072, 5.735], [4.328, 7.019, 10.535], [2.027, 0.028, 9.957], [0.95, 8.206, 9.32], [7.238, 7.935, 9.693], [2.905, 9.26, 7.727], [3.599, 5.713, 9.83], [6.307, 3.127, 10.248], [2.328, 9.084, 9.256], [1.441, 1.63, 7.43], [7.373, 2.01, 5.914], [2.531, 6.176, 7.445], [7.741, 3.559, 6.366], [5.068, 5.57, 7.724], [2.299, 7.861, 5.504], [6.284, 1.317, 8.186], [1.641, 1.413, 10.725], [1.467, 2.738, 9.752], [6.867, 9.273, 10.498], [7.355, 3.119, 14.42], [8.004, 0.533, 11.986], [8.574, 0.166, 7.456], [6.611, 10.158, 11.85], [7.752, 3.458, 8.021], [4.045, 0.928, 12.638], [7.141, 2.408, 9.139], [5.679, 3.1, 14.356], [9.171, 0.732, 10.846], [7.122, 0.737, 6.929], [2.515, 6.272, 5.827], [0.587, 4.054, 7.45], [2.844, 1.708, 11.774], [5.003, 1.878, 13.572], [0.68, 4.559, 16.416], [2.121, 0.061, 5.526], [1.067, 1.28, 5.861], [9.375, 6.793, 14.936], [4.037, 5.784, 5.35], [10.129, 0.573, 5.527], [8.734, 7.374, 10.104], [3.575, 5.255, 8.279], [0.416, 9.106, 6.951], [5.156, 3.041, 15.9], [7.108, 8.424, 6.53], [8.595, 5.34, 15.039], [5.492, 5.781, 6.164], [1.964, 9.177, 6.401], [5.964, 6.943, 10.135], [5.177, 0.372, 11.58], [1.657, 3.068, 8.167], [7.347, 8.009, 8.09], [0.826, 3.086, 15.73], [9.606, 9.779, 10.269], [6.373, 9.893, 6.371], [4.214, 6.8, 12.104], [-0.289, 3.225, 14.445], [10.156, 8.251, 10.368], [0.985, 2.749, 5.152], [1.237, 5.369, 5.279], [8.531, 1.703, 9.739], [6.233, 7.219, 5.898], [6.572, 4.59, 5.838], [0.334, 4.105, 5.85], [6.399, 9.351, 13.226], [-0.28, 1.361, 19.817], [1.378, 8.048, 21.962], [-0.385, 3.115, 23.778], [3.127, 6.934, 22.249], [4.873, 5.528, 21.764], [-0.662, 4.035, 19.551], [3.302, 6.569, 20.008], [6.631, 0.308, 23.714], [6.396, 2.687, 18.584], [3.123, 3.119, 23.776], [-0.378, 0.306, 23.72], [3.121, 1.683, 22.251], [-0.573, 6.662, 19.959], [-0.373, 6.932, 22.256], [8.308, 5.315, 19.596], [6.619, 3.117, 23.774], [6.617, 4.21, 19.986], [2.273, 5.22, 13.82], [8.511, 9.128, 18.051], [2.845, 7.623, 14.948], [8.37, 4.267, 23.351], [4.963, 4.189, 18.107], [5.083, 5.592, 19.647], [1.366, 0.271, 21.766], [8.549, 10.403, 19.641], [5.268, 4.489, 13.658], [9.572, 2.601, 18.223], [1.369, 4.266, 23.351], [1.564, 0.095, 19.619], [4.871, 2.799, 21.956], [4.803, 0.198, 19.661], [3.12, 5.558, 23.717], [-0.383, 1.681, 22.249], [3.134, 8.366, 23.778], [6.601, 8.302, 18.173], [-0.109, 9.314, 19.636], [4.872, 4.268, 23.345], [6.627, 8.367, 23.775], [4.878, 8.051, 21.954], [3.968, 6.129, 14.02], [6.638, 6.808, 20.094], [8.37, 5.527, 21.77], [3.219, 8.079, 18.53], [0.117, 1.98, 16.676], [8.38, 9.519, 23.347], [8.381, 8.049, 21.962], [7.964, 3.836, 17.775], [0.295, 7.703, 11.709], [6.481, 9.035, 16.18], [-0.368, 8.364, 23.783], [5.051, 6.869, 18.033], [1.561, 6.258, 15.795], [-0.517, 7.773, 18.319], [6.622, 1.683, 22.245], [4.88, 9.516, 23.346], [6.663, 9.543, 19.748], [3.096, 9.261, 20.116], [4.875, 0.274, 21.764], [6.618, 5.56, 23.723], [6.627, 6.934, 22.25], [3.124, 0.308, 23.719], [1.368, 2.795, 21.966], [8.376, 0.274, 21.759], [1.364, 5.523, 21.768], [2.508, 3.32, 18.09], [3.535, 5.327, 16.08], [3.097, 1.357, 20.127], [6.418, 1.527, 20.199], [-0.379, 5.556, 23.728], [1.379, 9.517, 23.351], [8.062, 1.317, 18.279], [8.369, 2.801, 21.957], [1.448, 8.886, 13.441], [4.749, 9.335, 18.075], [8.091, 6.628, 17.988], [2.101, 9.812, 17.838], [5.864, 6.892, 14.565], [1.567, 7.029, 17.807], [3.557, 8.355, 10.053], [3.577, 3.683, 16.81], [6.752, 8.372, 14.625], [-0.395, 7.28, 16.298], [6.458, 5.356, 16.41], [1.488, 4.958, 19.437], [3.322, -0.111, 13.604], [3.849, 0.318, 16.156], [4.978, 1.402, 18.039], [0.631, 5.217, 12.167], [0.24, 6.611, 14.114], [6.67, 4.895, 11.631]]}, "run_times": ["melt and quench of 2 cells with the learned potential PET-MAD, 64 runs (162 atoms): 2,434 to 6,188 s each on 4 vCPUs (AMD EPYC, Intel Xeon).", "r²SCAN relaxation, 128 runs (162 atoms): 106 to 1,242 s each on 16 vCPUs (AMD EPYC, Intel Xeon).", "HSE06 single point, 4 runs (162 atoms): 413 to 866 s each on 16 vCPUs (AMD EPYC, Intel Xeon)."]}